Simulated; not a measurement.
{"material": "amorphous Sc₀.₆Mg₀.₄O₁.₃ on InGaSb₂", "family": "amorphous insulators on silicon, germanium and other cubic channels", "design": {"channel": "InGaSb2", "host": "Sc", "guest": "Mg", "share": 0.4, "nitrogen": 0}, "what": "one periodic stack of amorphous Sc₀.₆Mg₀.₄O₁.₃ and InGaSb₂(001), with two interfaces", "formula": "Ga24In24Mg32Sc48O116Sb40", "method": "A stack is periodic, with two abrupt interfaces on InGaSb₂(001), and has no native oxide, interlayer, hydrogen or fixed charge. Both of the channel's faces end in Ga and In. The insulator has just enough extra anions to take the electrons of the faces' cut bonds. The channel is an unstrained, ordered cell of eight atoms, and not a random alloy. The insulator was melted and quenched between the faces by the learned potential PET-MAD, with every mass set to 25 u, under restraints that keep the channel whole, its back bonds free of anions, the anions apart and the film unpolarised. Then r²SCAN relaxed it for up to about eight steps at one k-point, with the channel's inner planes held, and lined up the two sides by the potentials at their atoms. The insulator's edges are medians over 6 cells of the glass alone, which PET-MAD quenched and r²SCAN relaxed. They are from PBE0 with 1/ε∞ of exact exchange, in one snapshot of PET-MAD's zero-point and 300 K vibrations. The channel's edges are HSE06's at r²SCAN's lattice, with the valence edge raised as spin–orbit coupling raises r²SCAN's. The code is our DFT code, but for the channel's lattice and spin–orbit shift and the glass's ε∞, which are VASP's.", "check_against_measurements": {"summary": "This method failed its check, against internal photoemission from one group on 12 channels and photoemission from seven groups on silicon. Between channels, a change in the insulator's conduction edge over the channel's valence edge was 0.68 eV off (root mean square), where 0.5 was allowed and predicting no change gives 0.70. A change of insulator was 0.69 eV off for electrons, against 0.64, and 0.87 for holes, against 0.92. Without silica, both were about twice as far off as predicting no change. Against internal photoemission, the conduction edges of insulators other than silica lay 0.5 eV too low on silicon, on average, and 0.5 eV too high on germanium. Barriers for holes were 0.7 eV too high on average, and Al₂O₃'s and HfO₂'s on silicon 0.9 to 2.3 eV too high. Nine of the alloy channels weren't compared, SiGe among them. The channel's gap, which the barrier for electrons subtracts, is unchecked, as are the density, the permittivity and the bonds.", "properties": {}}, "caveats": ["The potential feels no long-range field, and it sets where the ions near the interface end up, and so the interface's dipole. Melting eight pairs again in r²SCAN moved their mean barriers by up to 0.7 eV, and the standard errors leave that out.", "A stack has a gap if r²SCAN gives it over 0.3 eV at its one k-point. The others are averaged in, and the mean is unsound if they are the majority.", "By our own rule, a cell is partly crystallised if its cations' strongest Bragg peak is over half a perfect crystal's. Glassy ones have 0.15 to 0.4 of it, and some lie between.", "The hybrid's gaps of these glasses can miss those of real films by about 2 eV either way. Silica's is 9.9 eV against a measured 8.9 (Afanas'ev and Stesmans, 2000)."], "caution": "Some of these results are doubtful; see the notes after them.", "this_stack": {"electron_barrier_ev": 3.042, "hole_barrier_ev": 2.889, "r2scan_gap_at_one_k_point_ev": 1.006}, "mean_of_all_stacks": {"electron_barrier_ev": 3.097, "hole_barrier_ev": 2.835, "percent_with_a_gap": 100.0}, "partly_crystallised": false, "strongest_bragg_peak_of_the_cations": 0.177, "mean_atom_of_the_channel_faces": {"bonds_to_insulator_anions": 2.0, "bonds_to_insulator_cations": 0.125, "bonds_along_the_face": 0.0, "share_with_under_four_bonds": 0.188}, "largest_force_left_ev_angstrom": 0.205, "quench_ps": 14.1, "structure_from_learned_potential": {"lattice_angstrom": [[12.697, 0.0, 0.0], [0.0, 12.697, 0.0], [0.0, 0.0, 34.122]], "sites_fractional": [["Ga", 0.0279, 0.0698, 0.4791], ["In", 0.2644, 0.2288, 0.4718], ["Ga", 0.0349, 0.5253, 0.4665], ["In", 0.237, 0.7421, 0.4566], ["Ga", 0.5221, 0.0105, 0.4556], ["In", 0.7201, 0.2137, 0.4674], ["Ga", 0.5142, 0.5702, 0.4876], ["In", 0.7303, 0.7002, 0.4472], ["Sb", 0.1332, 0.3728, 0.4259], ["Sb", 0.3887, 0.1257, 0.4146], ["Sb", 0.1043, 0.8926, 0.4247], ["Sb", 0.397, 0.6207, 0.4222], ["Sb", 0.6048, 0.3758, 0.4285], ["Sb", 0.8943, 0.1377, 0.4228], ["Sb", 0.6204, 0.8662, 0.4129], ["Sb", 0.9047, 0.6141, 0.4129], ["Ga", 0.0079, 0.2574, 0.3742], ["In", 0.2456, 0.9953, 0.3732], ["Ga", 0.0065, 0.7621, 0.3723], ["In", 0.254, 0.499, 0.3743], ["Ga", 0.5086, 0.2592, 0.3732], ["In", 0.7617, 0.0059, 0.3737], ["Ga", 0.4961, 0.745, 0.3704], ["In", 0.7415, 0.485, 0.375], ["Sb", 0.1164, 0.125, 0.3256], ["Sb", 0.3836, 0.375, 0.3256], ["Sb", 0.1164, 0.625, 0.3256], ["Sb", 0.3836, 0.875, 0.3256], ["Sb", 0.6164, 0.125, 0.3256], ["Sb", 0.8836, 0.375, 0.3256], ["Sb", 0.6164, 0.625, 0.3256], ["Sb", 0.8836, 0.875, 0.3256], ["Ga", 0.0, 0.0, 0.2791], ["In", 0.25, 0.25, 0.2791], ["Ga", 0.0, 0.5, 0.2791], ["In", 0.25, 0.75, 0.2791], ["Ga", 0.5, 0.0, 0.2791], ["In", 0.75, 0.25, 0.2791], ["Ga", 0.5, 0.5, 0.2791], ["In", 0.75, 0.75, 0.2791], ["Sb", 0.1164, 0.375, 0.2326], ["Sb", 0.3836, 0.125, 0.2326], ["Sb", 0.1164, 0.875, 0.2326], ["Sb", 0.3836, 0.625, 0.2326], ["Sb", 0.6164, 0.375, 0.2326], ["Sb", 0.8836, 0.125, 0.2326], ["Sb", 0.6164, 0.875, 0.2326], ["Sb", 0.8836, 0.625, 0.2326], ["Ga", 0.0, 0.25, 0.1861], ["In", 0.25, 0.0, 0.1861], ["Ga", 0.0, 0.75, 0.1861], ["In", 0.25, 0.5, 0.1861], ["Ga", 0.5, 0.25, 0.1861], ["In", 0.75, 0.0, 0.1861], ["Ga", 0.5, 0.75, 0.1861], ["In", 0.75, 0.5, 0.1861], ["Sb", 0.1164, 0.125, 0.1395], ["Sb", 0.3836, 0.375, 0.1395], ["Sb", 0.1164, 0.625, 0.1395], ["Sb", 0.3836, 0.875, 0.1395], ["Sb", 0.6164, 0.125, 0.1395], ["Sb", 0.8836, 0.375, 0.1395], ["Sb", 0.6164, 0.625, 0.1395], ["Sb", 0.8836, 0.875, 0.1395], ["Ga", 0.0023, 0.994, 0.0929], ["In", 0.2539, 0.2473, 0.0901], ["Ga", 0.0042, 0.4976, 0.0914], ["In", 0.2553, 0.7432, 0.0936], ["Ga", 0.4956, 0.001, 0.0914], ["In", 0.7565, 0.2455, 0.0934], ["Ga", 0.5092, 0.4924, 0.0941], ["In", 0.7526, 0.7482, 0.0887], ["Sb", 0.1212, 0.3748, 0.0417], ["Sb", 0.3888, 0.1253, 0.0411], ["Sb", 0.1256, 0.8712, 0.0483], ["Sb", 0.385, 0.6112, 0.0468], ["Sb", 0.6406, 0.3861, 0.0485], ["Sb", 0.8928, 0.1229, 0.0443], ["Sb", 0.5962, 0.8629, 0.0406], ["Sb", 0.9074, 0.633, 0.0435], ["Ga", 0.9932, 0.2602, 0.9946], ["In", 0.262, 0.979, 0.9983], ["Ga", 0.0504, 0.7381, 0.9941], ["In", 0.2344, 0.5219, 0.9932], ["Ga", 0.5262, 0.2601, 0.0034], ["In", 0.6986, 0.047, 0.0169], ["Ga", 0.4451, 0.7532, 0.9927], ["In", 0.796, 0.4948, 0.997], ["O", 0.8017, 0.666, 0.7233], ["Mg", 0.8211, 0.8233, 0.7473], ["O", 0.993, 0.2111, 0.7589], ["O", 0.4901, 0.0211, 0.8783], ["O", 0.6596, 0.5446, 0.9655], ["Sc", 0.1537, 0.5539, 0.9007], ["O", 0.6131, 0.59, 0.5834], ["Mg", 0.9457, 0.6395, 0.5385], ["Sc", 0.0491, 0.9129, 0.9169], ["Sc", 0.3396, 0.3244, 0.9295], ["Sc", 0.4855, 0.309, 0.7854], ["O", 0.9564, 0.8732, 0.8656], ["O", 0.8155, 0.7043, 0.558], ["Sc", 0.9436, 0.7238, 0.8428], ["Sc", 0.9549, 0.6746, 0.6993], ["O", 0.8103, 0.3117, 0.8126], ["Sc", 0.0835, 0.8421, 0.767], ["O", 0.8055, 0.6545, 0.875], ["O", 0.345, 0.9859, 0.7241], ["O", 0.1882, 0.5275, 0.6321], ["O", 0.3304, 0.3861, 0.5904], ["Sc", 0.2967, 0.227, 0.8446], ["O", 0.1226, 0.2146, 0.8275], ["Mg", 0.5747, 0.2213, 0.7115], ["O", 0.4825, 0.3514, 0.9636], ["O", 0.6209, 0.1587, 0.9812], ["O", 0.8408, 0.7878, 0.8032], ["O", 0.0598, 0.4427, 0.9175], ["Mg", 0.7915, 0.2503, 0.8659], ["Mg", 0.0985, 0.3539, 0.8691], ["O", 0.0797, 0.0112, 0.6996], ["O", 0.3731, 0.2196, 0.5181], ["O", 0.2967, 0.4674, 0.7084], ["O", 0.1266, 0.6301, 0.4857], ["Mg", 0.3301, 0.8679, 0.7723], ["O", 0.7227, 0.5473, 0.7983], ["Mg", 0.9504, 0.2276, 0.8159], ["Mg", 0.2677, 0.7524, 0.9383], ["Sc", 0.0668, 0.8736, 0.6699], ["Sc", 0.598, 0.087, 0.8471], ["O", 0.151, 0.0226, 0.5795], ["O", 0.9507, 0.3137, 0.8678], ["Sc", 0.1824, 0.7668, 0.8567], ["Sc", 0.1666, 0.6884, 0.5392], ["O", 0.0868, 0.3977, 0.7624], ["O", 0.876, 0.1142, 0.8462], ["O", 0.3236, 0.3365, 0.7993], ["O", 0.6066, 0.3523, 0.7451], ["Mg", 0.8622, 0.564, 0.7626], ["O", 0.9321, 0.5563, 0.815], ["O", 0.8626, 0.5316, 0.9395], ["Mg", 0.3688, 0.9843, 0.843], ["O", 0.4598, 0.5395, 0.6289], ["Mg", 0.4095, 0.1175, 0.9088], ["O", 0.8487, 0.984, 0.7622], ["Sc", 0.8529, 0.1319, 0.5587], ["O", 0.7482, 0.8146, 0.6394], ["O", 0.5957, 0.7258, 0.8035], ["O", 0.1621, 0.4867, 0.8448], ["Mg", 0.7251, 0.5503, 0.912], ["Mg", 0.3215, 0.8287, 0.6957], ["Mg", 0.4559, 0.0134, 0.6778], ["O", 0.212, 0.2151, 0.7204], ["O", 0.8879, 0.3569, 0.9843], ["O", 0.8349, 0.2245, 0.9216], ["Mg", 0.3406, 0.6107, 0.7326], ["Sc", 0.3289, 0.4682, 0.6501], ["O", 0.777, 0.0241, 0.6804], ["Sc", 0.5587, 0.7251, 0.7421], ["Sc", 0.7509, 0.9791, 0.6233], ["Sc", 0.0264, 0.5425, 0.6301], ["Sc", 0.1761, 0.136, 0.9251], ["O", 0.3767, 0.321, 0.6628], ["O", 0.049, 0.6665, 0.8845], ["Mg", 0.2124, 0.6887, 0.6405], ["Sc", 0.5693, 0.3601, 0.8774], ["Sc", 0.4337, 0.5955, 0.5685], ["O", 0.4647, 0.9631, 0.5024], ["O", 0.4582, 0.8604, 0.6634], ["O", 0.3302, 0.6693, 0.6762], ["O", 0.5537, 0.061, 0.7203], ["Mg", 0.2672, 0.9683, 0.612], ["O", 0.2938, 0.103, 0.8018], ["O", 0.7343, 0.1846, 0.7289], ["Mg", 0.3284, 0.3166, 0.7156], ["Sc", 0.5126, 0.5158, 0.9584], ["O", 0.0698, 0.0578, 0.8869], ["O", 0.9727, 0.82, 0.721], ["Mg", 0.5979, 0.8815, 0.7985], ["O", 0.6956, 0.977, 0.8243], ["O", 0.7668, 0.1431, 0.6111], ["O", 0.2721, 0.7913, 0.5151], ["O", 0.388, 0.9531, 0.5757], ["Sc", 0.659, 0.9788, 0.53], ["O", 0.9735, 0.2264, 0.5775], ["Sc", 0.1493, 0.2576, 0.7715], ["O", 0.128, 0.3496, 0.5458], ["O", 0.0126, 0.581, 0.739], ["O", 0.2799, 0.0835, 0.8769], ["Mg", 0.6253, 0.864, 0.6774], ["O", 0.6571, 0.6178, 0.4914], ["Mg", 0.4053, 0.5952, 0.8896], ["O", 0.5312, 0.5661, 0.749], ["Mg", 0.2025, 0.4683, 0.5752], ["O", 0.1445, 0.008, 0.9581], ["O", 0.3211, 0.1767, 0.9505], ["O", 0.9521, 0.4166, 0.6078], ["Sc", 0.2253, 0.0705, 0.7002], ["Sc", 0.4338, 0.0839, 0.5452], ["O", 0.4399, 0.6634, 0.9491], ["Mg", 0.2943, 0.488, 0.8125], ["O", 0.6445, 0.2093, 0.8822], ["Sc", 0.8612, 0.9669, 0.8237], ["O", 0.6756, 0.5056, 0.6697], ["O", 0.6493, 0.0611, 0.476], ["O", 0.1408, 0.1459, 0.4984], ["Sc", 0.6583, 0.6961, 0.5465], ["O", 0.9436, 0.5035, 0.5076], ["Mg", 0.5075, 0.8904, 0.6053], ["O", 0.5599, 0.4047, 0.8239], ["O", 0.2197, 0.2859, 0.8929], ["Sc", 0.713, 0.0297, 0.7341], ["O", 0.0688, 0.6988, 0.6591], ["Sc", 0.4392, 0.3362, 0.5541], ["Mg", 0.9807, 0.0573, 0.7436], ["O", 0.7376, 0.4125, 0.8835], ["O", 0.8231, 0.4231, 0.7377], ["O", 0.5243, 0.168, 0.8051], ["Mg", 0.1455, 0.4916, 0.7201], ["O", 0.4391, 0.7454, 0.5942], ["Sc", 0.602, 0.1957, 0.6044], ["Sc", 0.5484, 0.5614, 0.8078], ["O", 0.4352, 0.2293, 0.7379], ["Sc", 0.9858, 0.3992, 0.5513], ["O", 0.533, 0.505, 0.9012], ["O", 0.0425, 0.2201, 0.9461], ["O", 0.036, 0.7752, 0.5535], ["O", 0.2764, 0.6066, 0.5662], ["Sc", 0.8164, 0.4582, 0.8344], ["O", 0.6608, 0.8646, 0.7386], ["O", 0.9652, 0.8947, 0.6214], ["O", 0.4277, 0.2705, 0.8832], ["Sc", 0.7784, 0.184, 0.6701], ["O", 0.046, 0.4205, 0.6789], ["O", 0.2056, 0.8296, 0.7363], ["Mg", 0.7356, 0.6537, 0.6683], ["Sc", 0.6033, 0.4691, 0.6196], ["Sc", 0.4189, 0.8292, 0.5347], ["O", 0.3426, 0.8454, 0.9761], ["O", 0.9771, 0.7897, 0.9521], ["O", 0.081, 0.7259, 0.8088], ["O", 0.159, 0.2326, 0.6169], ["O", 0.2454, 0.8898, 0.8244], ["Sc", 0.9611, 0.3484, 0.7228], ["O", 0.215, 0.8558, 0.6477], ["O", 0.5954, 0.7089, 0.6839], ["Sc", 0.0312, 0.9298, 0.5678], ["Sc", 0.4311, 0.0798, 0.7638], ["Mg", 0.7456, 0.3022, 0.7632], ["Sc", 0.1537, 0.0421, 0.8331], ["O", 0.5864, 0.091, 0.5565], ["Sc", 0.8714, 0.7629, 0.6093], ["Sc", 0.1151, 0.1812, 0.561], ["O", 0.4093, 0.7558, 0.7431], ["O", 0.4632, 0.4753, 0.5245], ["O", 0.0528, 0.988, 0.7911], ["Sc", 0.086, 0.5577, 0.7952], ["O", 0.6303, 0.2404, 0.6592], ["O", 0.9219, 0.2466, 0.6774], ["O", 0.4377, 0.1893, 0.591], ["O", 0.8814, 0.6346, 0.6441], ["Sc", 0.0194, 0.2967, 0.6358], ["O", 0.5963, 0.8467, 0.5535], ["O", 0.0575, 0.5625, 0.57], ["O", 0.2988, 0.4824, 0.9369], ["O", 0.4578, 0.9444, 0.797], ["O", 0.5814, 0.3433, 0.5844], ["Mg", 0.9253, 0.6636, 0.9213], ["Mg", 0.9568, 0.1601, 0.8971], ["Sc", 0.918, 0.3799, 0.9252], ["O", 0.2276, 0.5714, 0.77], ["O", 0.4815, 0.6855, 0.521], ["Sc", 0.6654, 0.4867, 0.7266], ["Sc", 0.3165, 0.2286, 0.6253], ["O", 0.3195, 0.0766, 0.6514], ["O", 0.4117, 0.5695, 0.8326], ["O", 0.7879, 0.9775, 0.5635], ["O", 0.9756, 0.04, 0.5287], ["O", 0.2723, 0.669, 0.8882], ["Mg", 0.7345, 0.6917, 0.8241], ["O", 0.1605, 0.6583, 0.9691], ["Mg", 0.6972, 0.1991, 0.9358], ["O", 0.1806, 0.8485, 0.9051], ["O", 0.5985, 0.9861, 0.6354], ["O", 0.7911, 0.2193, 0.5205], ["Sc", 0.4658, 0.6971, 0.6497]]}, "structure_after_r2scan": {"lattice_angstrom": [[12.697, 0.0, 0.0], [0.0, 12.697, 0.0], [0.0, 0.0, 34.122]], "sites_fractional": [["Ga", 0.0076, 0.0923, 0.4804], ["In", 0.2468, 0.236, 0.4701], ["Ga", 0.0164, 0.5385, 0.4702], ["In", 0.2235, 0.7474, 0.457], ["Ga", 0.522, 0.0274, 0.4554], ["In", 0.7206, 0.2347, 0.4687], ["Ga", 0.4971, 0.586, 0.4897], ["In", 0.7224, 0.7039, 0.4558], ["Sb", 0.1204, 0.3839, 0.4276], ["Sb", 0.381, 0.1331, 0.4145], ["Sb", 0.0943, 0.8954, 0.4225], ["Sb", 0.3889, 0.6317, 0.4232], ["Sb", 0.5967, 0.3811, 0.4265], ["Sb", 0.8848, 0.1475, 0.4213], ["Sb", 0.618, 0.8704, 0.4169], ["Sb", 0.8914, 0.623, 0.4148], ["Ga", 0.0088, 0.2611, 0.3739], ["In", 0.2446, 0.9933, 0.3735], ["Ga", 0.0052, 0.7608, 0.3719], ["In", 0.2533, 0.4994, 0.3755], ["Ga", 0.507, 0.2584, 0.3722], ["In", 0.7593, 0.0033, 0.3745], ["Ga", 0.4982, 0.7487, 0.3712], ["In", 0.7404, 0.486, 0.375], ["Sb", 0.1164, 0.125, 0.3256], ["Sb", 0.3836, 0.375, 0.3256], ["Sb", 0.1164, 0.625, 0.3256], ["Sb", 0.3836, 0.875, 0.3256], ["Sb", 0.6164, 0.125, 0.3256], ["Sb", 0.8836, 0.375, 0.3256], ["Sb", 0.6164, 0.625, 0.3256], ["Sb", 0.8836, 0.875, 0.3256], ["Ga", 0.0, 0.0, 0.2791], ["In", 0.25, 0.25, 0.2791], ["Ga", 0.0, 0.5, 0.2791], ["In", 0.25, 0.75, 0.2791], ["Ga", 0.5, 0.0, 0.2791], ["In", 0.75, 0.25, 0.2791], ["Ga", 0.5, 0.5, 0.2791], ["In", 0.75, 0.75, 0.2791], ["Sb", 0.1164, 0.375, 0.2326], ["Sb", 0.3836, 0.125, 0.2326], ["Sb", 0.1164, 0.875, 0.2326], ["Sb", 0.3836, 0.625, 0.2326], ["Sb", 0.6164, 0.375, 0.2326], ["Sb", 0.8836, 0.125, 0.2326], ["Sb", 0.6164, 0.875, 0.2326], ["Sb", 0.8836, 0.625, 0.2326], ["Ga", 0.0, 0.25, 0.1861], ["In", 0.25, 0.0, 0.1861], ["Ga", 0.0, 0.75, 0.1861], ["In", 0.25, 0.5, 0.1861], ["Ga", 0.5, 0.25, 0.1861], ["In", 0.75, 0.0, 0.1861], ["Ga", 0.5, 0.75, 0.1861], ["In", 0.75, 0.5, 0.1861], ["Sb", 0.1164, 0.125, 0.1395], ["Sb", 0.3836, 0.375, 0.1395], ["Sb", 0.1164, 0.625, 0.1395], ["Sb", 0.3836, 0.875, 0.1395], ["Sb", 0.6164, 0.125, 0.1395], ["Sb", 0.8836, 0.375, 0.1395], ["Sb", 0.6164, 0.625, 0.1395], ["Sb", 0.8836, 0.875, 0.1395], ["Ga", 0.9993, 0.996, 0.0925], ["In", 0.2479, 0.2527, 0.0899], ["Ga", 0.0001, 0.5002, 0.091], ["In", 0.248, 0.7503, 0.093], ["Ga", 0.4933, 0.0011, 0.0908], ["In", 0.7533, 0.248, 0.0934], ["Ga", 0.5035, 0.4972, 0.0933], ["In", 0.7467, 0.7534, 0.0885], ["Sb", 0.1104, 0.3751, 0.0404], ["Sb", 0.3774, 0.1233, 0.0419], ["Sb", 0.1154, 0.8729, 0.0461], ["Sb", 0.3736, 0.6152, 0.0455], ["Sb", 0.6278, 0.3818, 0.0484], ["Sb", 0.8843, 0.1214, 0.044], ["Sb", 0.5865, 0.8616, 0.0387], ["Sb", 0.8938, 0.6311, 0.0435], ["Ga", 0.9735, 0.262, 0.9942], ["In", 0.246, 0.9883, 0.9951], ["Ga", 0.0264, 0.7387, 0.9936], ["In", 0.2175, 0.5279, 0.9925], ["Ga", 0.5099, 0.2553, 0.004], ["In", 0.6914, 0.0437, 0.0158], ["Ga", 0.4223, 0.756, 0.9892], ["In", 0.7715, 0.4964, 0.9975], ["O", 0.764, 0.6721, 0.7235], ["Mg", 0.7866, 0.8314, 0.7477], ["O", 0.9632, 0.2198, 0.7588], ["O", 0.4603, 0.0231, 0.8748], ["O", 0.6305, 0.5416, 0.9678], ["Sc", 0.1155, 0.567, 0.9007], ["O", 0.6089, 0.6249, 0.6008], ["Mg", 0.9154, 0.6714, 0.5392], ["Sc", 0.0177, 0.9153, 0.915], ["Sc", 0.3172, 0.32, 0.9305], ["Sc", 0.4523, 0.3188, 0.7852], ["O", 0.9167, 0.8805, 0.8667], ["O", 0.7839, 0.7334, 0.5574], ["Sc", 0.9108, 0.7316, 0.8428], ["Sc", 0.9179, 0.6835, 0.7002], ["O", 0.783, 0.3229, 0.8134], ["Sc", 0.0521, 0.8475, 0.7655], ["O", 0.7692, 0.6587, 0.8755], ["O", 0.3122, 0.9978, 0.7212], ["O", 0.1492, 0.5285, 0.6284], ["O", 0.293, 0.393, 0.5863], ["Sc", 0.2672, 0.2324, 0.8439], ["O", 0.0948, 0.2209, 0.827], ["Mg", 0.5447, 0.2332, 0.7124], ["O", 0.4681, 0.3417, 0.9623], ["O", 0.6081, 0.1557, 0.9829], ["O", 0.807, 0.7946, 0.8032], ["O", 0.0386, 0.4463, 0.9203], ["Mg", 0.7643, 0.2601, 0.8666], ["Mg", 0.0742, 0.3602, 0.871], ["O", 0.0487, 0.0174, 0.6988], ["O", 0.3584, 0.2348, 0.5146], ["O", 0.2574, 0.4805, 0.7061], ["O", 0.1132, 0.6398, 0.4864], ["Mg", 0.2977, 0.8797, 0.7673], ["O", 0.6888, 0.5564, 0.7988], ["Mg", 0.922, 0.2373, 0.8161], ["Mg", 0.2334, 0.7643, 0.9363], ["Sc", 0.0421, 0.8749, 0.6704], ["Sc", 0.5682, 0.0961, 0.8459], ["O", 0.1106, 0.034, 0.5794], ["O", 0.9262, 0.3197, 0.8691], ["Sc", 0.1614, 0.7706, 0.8522], ["Sc", 0.1329, 0.7157, 0.5386], ["O", 0.0554, 0.409, 0.7611], ["O", 0.8467, 0.1227, 0.8458], ["O", 0.2906, 0.3451, 0.8002], ["O", 0.5762, 0.3603, 0.7471], ["Mg", 0.8287, 0.5742, 0.7634], ["O", 0.8995, 0.5655, 0.8158], ["O", 0.8318, 0.5351, 0.9395], ["Mg", 0.3392, 0.9899, 0.8392], ["O", 0.4236, 0.5501, 0.6222], ["Mg", 0.38, 0.1155, 0.9065], ["O", 0.8163, 0.9927, 0.7614], ["Sc", 0.8167, 0.1561, 0.5596], ["O", 0.7009, 0.8417, 0.638], ["O", 0.5605, 0.7349, 0.8042], ["O", 0.1286, 0.495, 0.8454], ["Mg", 0.6894, 0.5507, 0.9131], ["Mg", 0.2902, 0.8353, 0.6909], ["Mg", 0.4251, 0.029, 0.6753], ["O", 0.1793, 0.2256, 0.7195], ["O", 0.8731, 0.363, 0.9854], ["O", 0.8084, 0.2328, 0.9225], ["Mg", 0.302, 0.6215, 0.7304], ["Sc", 0.2916, 0.4829, 0.6476], ["O", 0.7362, 0.0387, 0.6785], ["Sc", 0.5226, 0.7306, 0.7428], ["Sc", 0.7015, 0.0022, 0.6223], ["Sc", 0.9897, 0.5664, 0.6282], ["Sc", 0.1483, 0.1351, 0.9237], ["O", 0.34, 0.3354, 0.6602], ["O", 0.0095, 0.6714, 0.8854], ["Mg", 0.1768, 0.6939, 0.6349], ["Sc", 0.5416, 0.3633, 0.8773], ["Sc", 0.3854, 0.6109, 0.5658], ["O", 0.4637, 0.9787, 0.5025], ["O", 0.4346, 0.872, 0.6617], ["O", 0.3001, 0.6746, 0.6705], ["O", 0.5222, 0.0726, 0.7194], ["Mg", 0.2323, 0.9808, 0.6087], ["O", 0.2633, 0.1097, 0.8004], ["O", 0.7052, 0.195, 0.7295], ["Mg", 0.2941, 0.3289, 0.7133], ["Sc", 0.4834, 0.5118, 0.9587], ["O", 0.04, 0.0612, 0.8858], ["O", 0.938, 0.8283, 0.7215], ["Mg", 0.5661, 0.8908, 0.7975], ["O", 0.6645, 0.9864, 0.8231], ["O", 0.7293, 0.1637, 0.6108], ["O", 0.2583, 0.8009, 0.5144], ["O", 0.358, 0.9704, 0.5726], ["Sc", 0.6331, 0.993, 0.5304], ["O", 0.9348, 0.2348, 0.5831], ["Sc", 0.1181, 0.2688, 0.7707], ["O", 0.0762, 0.3549, 0.5417], ["O", 0.9776, 0.5936, 0.7409], ["O", 0.2497, 0.0859, 0.8749], ["Mg", 0.5916, 0.8676, 0.6801], ["O", 0.6399, 0.6232, 0.4976], ["Mg", 0.3745, 0.595, 0.8932], ["O", 0.4964, 0.5732, 0.7514], ["Mg", 0.1616, 0.4672, 0.5725], ["O", 0.1219, 0.0049, 0.9563], ["O", 0.2953, 0.1692, 0.9502], ["O", 0.9324, 0.4395, 0.5997], ["Sc", 0.1916, 0.0818, 0.6978], ["Sc", 0.4137, 0.101, 0.5431], ["O", 0.4214, 0.665, 0.9474], ["Mg", 0.2617, 0.4971, 0.8134], ["O", 0.6175, 0.2131, 0.8823], ["Sc", 0.829, 0.9758, 0.8231], ["O", 0.6374, 0.5059, 0.6726], ["O", 0.6481, 0.081, 0.4774], ["O", 0.1286, 0.1509, 0.4992], ["Sc", 0.6258, 0.7128, 0.5539], ["O", 0.9281, 0.526, 0.5127], ["Mg", 0.4731, 0.9091, 0.6058], ["O", 0.528, 0.4115, 0.8243], ["O", 0.1946, 0.2881, 0.894], ["Sc", 0.6809, 0.0406, 0.7335], ["O", 0.0442, 0.7008, 0.6649], ["Sc", 0.4126, 0.3497, 0.5535], ["Mg", 0.9507, 0.0647, 0.7433], ["O", 0.707, 0.4154, 0.8836], ["O", 0.7912, 0.4325, 0.7389], ["O", 0.4919, 0.1766, 0.8041], ["Mg", 0.1061, 0.5065, 0.7178], ["O", 0.405, 0.7596, 0.5918], ["Sc", 0.5648, 0.2067, 0.6071], ["Sc", 0.5146, 0.5699, 0.8101], ["O", 0.4019, 0.2426, 0.7366], ["Sc", 0.9258, 0.3849, 0.545], ["O", 0.51, 0.5073, 0.9016], ["O", 0.0183, 0.2191, 0.9457], ["O", 0.0072, 0.8167, 0.5358], ["O", 0.2333, 0.6146, 0.5649], ["Sc", 0.7832, 0.4698, 0.8352], ["O", 0.6274, 0.8731, 0.7389], ["O", 0.942, 0.8891, 0.6204], ["O", 0.4, 0.27, 0.8829], ["Sc", 0.7454, 0.2004, 0.6704], ["O", 0.0041, 0.4396, 0.6784], ["O", 0.1699, 0.8382, 0.7313], ["Mg", 0.695, 0.6513, 0.6663], ["Sc", 0.5702, 0.4816, 0.6211], ["Sc", 0.4, 0.8463, 0.5344], ["O", 0.3218, 0.8504, 0.9723], ["O", 0.9504, 0.7939, 0.9528], ["O", 0.0488, 0.7348, 0.8094], ["O", 0.1245, 0.2503, 0.6146], ["O", 0.2178, 0.8937, 0.8203], ["Sc", 0.9274, 0.3591, 0.7222], ["O", 0.186, 0.8622, 0.6438], ["O", 0.5606, 0.7137, 0.6851], ["Sc", 0.9861, 0.9468, 0.5657], ["Sc", 0.399, 0.0902, 0.7617], ["Mg", 0.7156, 0.311, 0.7645], ["Sc", 0.1229, 0.0498, 0.8316], ["O", 0.5685, 0.1156, 0.5539], ["Sc", 0.8272, 0.7817, 0.6116], ["Sc", 0.0753, 0.1886, 0.5611], ["O", 0.3735, 0.7638, 0.7393], ["O", 0.4383, 0.4937, 0.5259], ["O", 0.0216, 0.9921, 0.7904], ["Sc", 0.0531, 0.5632, 0.7949], ["O", 0.5985, 0.2589, 0.6605], ["O", 0.8887, 0.2645, 0.6755], ["O", 0.4059, 0.2025, 0.5888], ["O", 0.8439, 0.6533, 0.6452], ["Sc", 0.9872, 0.3197, 0.6342], ["O", 0.57, 0.8666, 0.5587], ["O", 0.0234, 0.6468, 0.5793], ["O", 0.2972, 0.4811, 0.9404], ["O", 0.4263, 0.9522, 0.7928], ["O", 0.5503, 0.3579, 0.585], ["Mg", 0.8865, 0.6714, 0.9219], ["Mg", 0.9286, 0.1661, 0.8969], ["Sc", 0.894, 0.3857, 0.9263], ["O", 0.1965, 0.5837, 0.771], ["O", 0.4666, 0.7004, 0.5235], ["Sc", 0.633, 0.4961, 0.7297], ["Sc", 0.2817, 0.2421, 0.6224], ["O", 0.2841, 0.0895, 0.6486], ["O", 0.3791, 0.5739, 0.8357], ["O", 0.7654, 0.9979, 0.5643], ["O", 0.9472, 0.0771, 0.5294], ["O", 0.2411, 0.6716, 0.8891], ["Mg", 0.6998, 0.701, 0.8249], ["O", 0.1369, 0.6601, 0.9673], ["Mg", 0.6699, 0.207, 0.936], ["O", 0.1482, 0.8528, 0.8998], ["O", 0.5484, 0.0295, 0.6311], ["O", 0.8027, 0.2732, 0.5204], ["Sc", 0.44, 0.7047, 0.6461]]}, "definitions": "The barrier for holes is the channel's valence edge less the insulator's, and that for electrons is the insulator's conduction edge less the channel's. By our own rule, the glass's valence edge passes over one filled level for every 20 anions, which in oxides usually puts it 0.2 to 0.7 eV under the highest, and with nitrogen can put it further. Its conduction edge passes over up to as many empty levels that are spread over fewer than ten atoms.", "notes_on_the_results": {"caveats": ["The channel has next to no gap in this calculation, and any that the real one has would lower the barrier for electrons."]}, "run_times": ["r²SCAN and HSE06 on the channel's crystal in our DFT code (8 atoms): 296 s on 16 vCPUs (Intel Xeon).", "melt, quench and vibrations of the glass with PET-MAD, 6 runs (115 atoms): 2,374 to 2,617 s each on 4 vCPUs (AMD EPYC).", "r²SCAN relaxation of the glass in our DFT code, 6 runs (115 atoms): 91 to 563 s each on 16 vCPUs (AMD EPYC, Intel Xeon).", "levels of the glass in our DFT code, once with HSE06 and twice with dielectric-dependent PBE0, 6 runs (115 atoms): 310 to 725 s each on 16 vCPUs (AMD EPYC, Intel Xeon).", "melt and quench of the insulator on the channel with PET-MAD, 10 runs (284 atoms): 1,223 to 1,966 s each on 16 vCPUs (AMD EPYC).", "r²SCAN relaxation of the stack in our DFT code, 10 runs (284 atoms): 447 to 1,170 s each on 16 vCPUs (AMD EPYC, Intel Xeon)."]}